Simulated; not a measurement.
{"material": "Ti₃Rh₅ on 6H-SiC(000-1)", "family": "contacts to silicon carbide", "design": {"semiconductor": "6H-SiC", "face": "(000-1)", "contact": "Ti3Rh5"}, "name": "Ti₃Rh₅ on 6H-SiC(000-1)", "semiconductor": "6H-SiC", "semiconductor_face": "(000-1)", "contact": "Ti3Rh5", "contact_structure": "relaxed from COD 1523696", "contact_space_group": "Pbam", "spin": "none, so any magnetic order is left out", "terminating_element": null, "segregated_element": null, "method": "Periodic cells of alternating semiconductor and contact, each with two interfaces and its own orientation of the contact, which takes the strain. The learned potential PET-MAD chose each cell's endings and arrangement. Our DFT code then relaxed all but the semiconductor's middle in r²SCAN (PAW, 480 eV). A barrier joins r²SCAN's Fermi level to the bulk's HSE06 band edges through the electrostatic potential in that middle, with spin–orbit coupling in the valence edge. It is the named face's, and the interface energy is the mean of that face's and the opposite one's. The interface energy is against the bulk semiconductor and the strained contact, whose strain energy is the learned potential's, at the chemical potentials given, which are in the middle of any range that is left free, and against the pure element for any added atoms. That with no reservoir has each cell at the potentials that favour it least, of those that the two crystals allow. A relaxation has settled once its forces are under 0.12 eV/Å and the next step promises under 0.03 eV, or once they are under 0.35 eV/Å and two steps have gained under 0.03 eV.", "check_against_measurements": {"summary": "This method failed its comparison with measurements on such contacts. Against 8 published barriers of cleanly laid or reacted contacts on bare 6H-SiC, it was 0.39 eV off (root mean square), and 0.18 eV too high on average. Seven more, on oxygen-covered 3C-SiC, were 0.71 eV too low. Over all 15, the difference between two contacts was 0.51 eV off, which is worse than the 0.41 eV of predicting none, and had the right sign in only 12 of 23 pairs that differ by 0.2 eV or more. Most compounds, and interface energies, are unchecked. The calculated gaps are 0.11 to 0.14 eV under the measured ones in Hara's thesis (Kyoto University). So these values are this method's, and aren't known to be a real contact's.", "properties": {}}, "notes": ["with one cell, the barrier is that of the arrangement found, and another search could give a different one", "on this polar face the barrier is rough, as the potential's slope in the semiconductor's middle is followed in a straight line to the face", "every interface is clean and at 0 K; the search lets the outer 3 to 4 Å of each crystal mix, which for a reactive metal can take up most or all of the contact, as that may be only 11 Å thick", "the search is short and can miss the lowest arrangement, and the barriers have no image lowering or band bending", "the k-mesh is shifted to leave out the zone's centre, so states at a band's very edge aren't sampled; a negative barrier means that the Fermi level lies in the band, and its size is rough", "VASP supplied the band edges' small steps from the k-mesh to the true extrema, and the spin–orbit shift", "the search could add or remove outer atoms, so the element that meets the contact needn't be the one that usually ends this face"], "electron_barrier_eV": 1.32, "hole_barrier_eV": 1.59, "hse06_band_gap_eV": 2.91, "interface_energy_J_per_m2": 1.62, "interface_energy_with_no_reservoir_J_per_m2": 2.46, "values_are": "means over the cells", "cells_without_a_result": 0, "barrier_standard_error_eV": 0.27, "barrier_standard_error_is": "from the 0.27 eV by which such a contact's cells usually scatter", "chemical_potentials_against_the_elements_eV": {"Si": -0.36, "C": -0.36, "Ti": -1.12, "Rh": -0.67}, "cells": [{"contact_face": "(010)", "contact_strains_percent": [-0.1, -0.7], "area_angstrom2": 65.6, "formula": "C72Rh51Si80Ti27", "electron_barrier_eV": 1.32, "hole_barrier_eV": 1.59, "interface_energy_J_per_m2": 1.62, "rough_electron_barrier_at_the_opposite_face_eV": 1.11, "k_mesh": [6, 2, 1], "largest_force_eV_per_angstrom": 0.119, "relaxation_settled": true, "thickest_mixed_layer_angstrom": 0.0, "contact_atoms": 78, "contact_atoms_over_3.6_angstrom_from_the_semiconductors": 55, "structure_from_the_learned_potential": {"lattice_angstrom": [[4.615, 2.664, 0.0], [-6.153, 10.658, 0.0], [-0.313, -0.027, 41.616]], "species": ["Rh", "Ti", "Ti", "Rh", "Rh", "Ti", "Rh", "Rh", "Rh", "Ti", "Ti", "Ti", "Rh", "Rh", "Rh", "Rh", "Rh", "Rh", "Si", "Si", "Si", "Si", "Si", "Si", "Si", "Si", "C", "C", "C", "C", "C", "C", "C", "C", "Si", "Si", "Si", "Si", "Si", "Si", "Si", "Si", "C", "C", "C", "C", "C", "C", "C", "C", "Si", "Si", "Si", "Si", "Si", "Si", "Si", "Si", "C", "C", "C", "C", "C", "C", "C", "C", "Si", "Si", "Si", "Si", "Si", "Si", "Si", "Si", "C", "C", "C", "C", "C", "C", "C", "C", "Si", "Si", "Si", "Si", "Si", "Si", "Si", "Si", "C", "C", "C", "C", "C", "C", "C", "C", "Si", "Si", "Si", "Si", "Si", "Si", "Si", "Si", "C", "C", "C", "C", "C", "C", "C", "C", "Si", "Si", "Si", "Si", "Si", "Si", "Si", "Si", "C", "C", "C", "C", "C", "C", "C", "C", "Si", "Si", "Si", "Si", "Si", "Si", "Si", "Si", "C", "C", "C", "C", "C", "C", "C", "C", "Si", "Si", "Si", "Si", "Si", "Si", "Si", "Si", "C", "C", "C", "C", "C", "C", "C", "C", "Si", "Si", "Si", "Si", "Si", "Si", "Si", "Si", "Rh", "Rh", "Rh", "Rh", "Rh", "Rh", "Ti", "Ti", "Rh", "Ti", "Rh", "Rh", "Rh", "Ti", "Rh", "Ti", "Ti", "Rh", "Rh", "Rh", "Rh", "Ti", "Ti", "Ti", "Rh", "Rh", "Rh", "Rh", "Rh", "Rh", "Ti", "Ti", "Ti", "Rh", "Rh", "Rh", "Rh", "Rh", "Rh", "Ti", "Ti", "Ti", "Rh", "Rh", "Rh", "Ti", "Ti", "Ti", "Rh", "Rh", "Rh", "Rh", "Rh", "Rh", "Ti", "Ti", "Ti", "Rh", "Rh", "Rh"], "cartesian_positions_angstrom": [[-2.636, 12.694, -15.012], [-2.963, 7.789, -14.858], [-0.894, 4.204, -14.855], [-0.646, 9.132, -14.761], [1.428, 5.54, -14.761], [-4.98, 11.339, -14.726], [-2.711, 5.545, -13.772], [-4.753, 9.074, -13.618], [-0.675, 2.006, -13.617], [-0.356, 6.906, -13.375], [-2.388, 10.549, -13.322], [1.785, 3.319, -13.322], [-0.354, 4.53, -12.48], [-2.409, 8.095, -12.48], [-2.287, 12.888, -12.42], [-4.663, 11.52, -12.127], [1.764, 6.038, -12.075], [-0.046, 9.178, -12.079], [0.004, 7.11, -10.484], [-0.03, 1.759, -10.442], [-4.646, 9.756, -10.439], [-1.573, 9.766, -10.384], [1.515, 4.416, -10.383], [-1.499, 4.462, -10.378], [-3.04, 7.132, -10.38], [3.052, 1.765, -10.337], [0.01, 8.877, -9.785], [1.539, 6.231, -9.785], [-1.514, 6.234, -9.78], [-1.551, 11.53, -9.755], [3.054, 3.554, -9.755], [-0.004, 3.523, -9.75], [-3.105, 8.897, -9.751], [1.508, 0.874, -9.733], [-1.525, 6.226, -7.881], [0.003, 8.888, -7.884], [1.545, 6.219, -7.884], [0.004, 3.542, -7.858], [3.072, 3.554, -7.859], [-3.085, 8.893, -7.858], [-1.54, 11.543, -7.859], [1.528, 0.883, -7.857], [-3.071, 5.333, -7.276], [0.008, 5.331, -7.264], [-1.534, 8.001, -7.264], [-1.541, 2.668, -7.25], [0.001, 10.656, -7.25], [-1.544, 13.32, -7.243], [-3.081, 10.662, -7.241], [1.539, 2.66, -7.241], [-4.614, 7.991, -5.348], [-3.077, 10.659, -5.345], [-3.073, 5.331, -5.36], [-1.535, 7.996, -5.356], [-1.54, 2.667, -5.349], [0.003, 5.331, -5.356], [-0.002, -0.0, -5.346], [1.539, 2.664, -5.345], [-1.537, 11.545, -4.72], [1.537, 0.887, -4.718], [0.003, 8.879, -4.726], [-3.075, 8.881, -4.724], [1.538, 6.221, -4.726], [-1.536, 6.218, -4.73], [3.076, 3.555, -4.72], [0.0, 3.554, -4.724], [-1.538, 11.546, -2.831], [1.538, 0.888, -2.831], [0.0, 8.882, -2.831], [-3.077, 8.882, -2.831], [1.538, 6.217, -2.831], [-1.538, 6.217, -2.831], [3.077, 3.553, -2.831], [0.0, 3.553, -2.831], [-3.077, 12.434, -2.204], [0.0, 1.776, -2.204], [-1.538, 9.77, -2.204], [-4.615, 9.77, -2.204], [0.0, 7.105, -2.204], [-3.077, 7.105, -2.204], [1.538, 4.441, -2.204], [-1.538, 4.441, -2.204], [-3.077, 12.434, -0.317], [0.0, 1.776, -0.317], [-1.538, 9.77, -0.317], [-4.615, 9.77, -0.317], [0.0, 7.105, -0.317], [-3.077, 7.105, -0.317], [1.538, 4.441, -0.317], [-1.538, 4.441, -0.317], [-4.615, 7.993, 0.307], [-3.077, 10.658, 0.307], [-3.077, 5.329, 0.307], [-1.538, 7.993, 0.307], [-1.538, 2.664, 0.307], [0.0, 5.329, 0.307], [0.0, 0.0, 0.307], [1.538, 2.664, 0.307], [-4.615, 7.993, 2.2], [-3.077, 10.658, 2.2], [-3.077, 5.329, 2.2], [-1.538, 7.993, 2.2], [-1.538, 2.664, 2.2], [0.0, 5.329, 2.2], [0.0, 0.0, 2.2], [1.538, 2.664, 2.2], [-3.077, 12.434, 2.831], [0.0, 1.776, 2.831], [-1.538, 9.77, 2.831], [-4.615, 9.77, 2.831], [0.0, 7.105, 2.831], [-3.077, 7.105, 2.831], [1.538, 4.441, 2.831], [-1.538, 4.441, 2.831], [-3.079, 12.435, 4.717], [-0.001, 1.776, 4.719], [-1.538, 9.767, 4.717], [-4.612, 9.768, 4.716], [0.003, 7.104, 4.719], [-3.076, 7.1, 4.718], [1.536, 4.441, 4.72], [-1.538, 4.437, 4.721], [-1.537, 11.548, 5.335], [1.535, 0.887, 5.348], [-0.002, 8.88, 5.351], [-3.075, 8.874, 5.347], [1.537, 6.214, 5.358], [-1.532, 6.213, 5.345], [3.075, 3.554, 5.347], [0.001, 3.552, 5.356], [-1.544, 11.55, 7.214], [-1.524, 6.208, 7.228], [3.075, 3.553, 7.232], [-3.076, 8.866, 7.233], [1.53, 0.883, 7.236], [-0.003, 8.882, 7.239], [0.005, 3.552, 7.247], [1.536, 6.213, 7.25], [-3.07, 10.651, 7.822], [-3.062, 5.339, 7.844], [1.547, 2.661, 7.865], [-1.533, 2.666, 7.867], [-0.02, 10.666, 7.864], [-1.533, 7.97, 7.87], [4.596, 2.657, 7.874], [-0.005, 5.32, 7.91], [-3.071, 10.64, 9.69], [-3.049, 5.354, 9.719], [-1.521, 2.68, 9.756], [1.562, 2.647, 9.759], [-0.032, 10.673, 9.763], [-1.529, 7.961, 9.772], [4.575, 2.661, 9.78], [0.006, 5.304, 9.835], [-4.622, 11.501, 10.292], [-3.069, 8.865, 10.304], [0.014, 8.89, 10.309], [1.55, 6.251, 10.33], [3.058, 3.605, 10.435], [0.046, 3.495, 10.427], [-1.587, 11.545, 10.46], [-1.53, 6.206, 10.523], [-4.456, 11.101, 12.098], [0.183, 8.684, 12.138], [-3.201, 9.138, 12.139], [1.351, 6.576, 12.146], [3.009, 3.953, 12.344], [0.269, 3.123, 12.312], [-1.912, 11.49, 12.42], [-1.71, 6.115, 12.548], [2.248, 2.104, 13.532], [1.032, 4.9, 13.63], [-1.418, 9.286, 13.609], [-1.476, 3.948, 13.681], [-3.441, 7.468, 13.698], [0.167, 0.241, 13.824], [0.888, 7.686, 14.756], [-1.115, 11.336, 14.976], [-1.21, 6.486, 14.982], [2.889, 4.269, 15.132], [-3.462, 10.037, 15.229], [0.566, 2.871, 15.411], [3.216, 2.021, 16.328], [-3.078, 7.792, 16.271], [-0.821, 9.099, 16.29], [-1.181, 4.301, 16.359], [0.91, 0.669, 16.417], [1.121, 5.584, 16.415], [-0.988, 1.99, 17.564], [-3.011, 5.562, 17.398], [-5.021, 9.033, 17.462], [1.43, 3.361, 17.885], [-0.578, 6.965, 17.847], [-2.617, 10.453, 17.814], [-0.637, 4.577, 18.799], [-2.687, 8.063, 18.779], [1.444, 0.96, 18.821], [1.686, 5.888, 19.17], [-0.384, 9.407, 19.115], [3.74, 2.303, 19.137], [-0.848, 2.027, 20.129], [-2.915, 5.595, 20.079], [-4.956, 9.136, 20.085], [1.328, 3.297, 20.479], [-0.717, 6.863, 20.465], [-2.76, 10.388, 20.452], [-1.2, 4.217, 21.569], [-3.239, 7.759, 21.568], [0.874, 0.653, 21.603], [1.11, 5.546, 21.596], [-0.93, 9.096, 21.582], [3.176, 1.982, 21.571], [2.955, 4.236, 22.696], [0.91, 7.795, 22.7], [-1.14, 11.334, 22.69], [0.516, 2.843, 23.081], [-1.52, 6.394, 23.073], [-3.566, 9.919, 23.075], [0.573, 5.229, 24.046], [-1.47, 8.784, 24.046], [2.577, 1.643, 23.974], [-1.735, 3.899, 24.332], [-3.774, 7.444, 24.328], [0.284, 0.318, 24.38], [2.831, 4.193, 25.326], [0.786, 7.72, 25.339], [-1.242, 11.252, 25.323], [0.654, 2.886, 25.707], [-1.391, 6.461, 25.669], [-3.462, 10.018, 25.704]]}, "structure_relaxed_in_r2scan": {"lattice_angstrom": [[4.615, 2.664, 0.0], [-6.153, 10.658, 0.0], [-0.345, -0.043, 41.649]], "species": ["Rh", "Ti", "Ti", "Rh", "Rh", "Ti", "Rh", "Rh", "Rh", "Ti", "Ti", "Ti", "Rh", "Rh", "Rh", "Rh", "Rh", "Rh", "Si", "Si", "Si", "Si", "Si", "Si", "Si", "Si", "C", "C", "C", "C", "C", "C", "C", "C", "Si", "Si", "Si", "Si", "Si", "Si", "Si", "Si", "C", "C", "C", "C", "C", "C", "C", "C", "Si", "Si", "Si", "Si", "Si", "Si", "Si", "Si", "C", "C", "C", "C", "C", "C", "C", "C", "Si", "Si", "Si", "Si", "Si", "Si", "Si", "Si", "C", "C", "C", "C", "C", "C", "C", "C", "Si", "Si", "Si", "Si", "Si", "Si", "Si", "Si", "C", "C", "C", "C", "C", "C", "C", "C", "Si", "Si", "Si", "Si", "Si", "Si", "Si", "Si", "C", "C", "C", "C", "C", "C", "C", "C", "Si", "Si", "Si", "Si", "Si", "Si", "Si", "Si", "C", "C", "C", "C", "C", "C", "C", "C", "Si", "Si", "Si", "Si", "Si", "Si", "Si", "Si", "C", "C", "C", "C", "C", "C", "C", "C", "Si", "Si", "Si", "Si", "Si", "Si", "Si", "Si", "C", "C", "C", "C", "C", "C", "C", "C", "Si", "Si", "Si", "Si", "Si", "Si", "Si", "Si", "Rh", "Rh", "Rh", "Rh", "Rh", "Rh", "Ti", "Ti", "Rh", "Ti", "Rh", "Rh", "Rh", "Ti", "Rh", "Ti", "Ti", "Rh", "Rh", "Rh", "Rh", "Ti", "Ti", "Ti", "Rh", "Rh", "Rh", "Rh", "Rh", "Rh", "Ti", "Ti", "Ti", "Rh", "Rh", "Rh", "Rh", "Rh", "Rh", "Ti", "Ti", "Ti", "Rh", "Rh", "Rh", "Ti", "Ti", "Ti", "Rh", "Rh", "Rh", "Rh", "Rh", "Rh", "Ti", "Ti", "Ti", "Rh", "Rh", "Rh"], "cartesian_positions_angstrom": [[-2.612, 12.704, -15.029], [-2.908, 7.812, -14.894], [-0.845, 4.239, -14.896], [-0.606, 9.141, -14.776], [1.458, 5.568, -14.781], [-4.966, 11.345, -14.705], [-2.74, 5.526, -13.826], [-4.747, 9.024, -13.646], [-0.716, 2.038, -13.648], [-0.375, 6.892, -13.363], [-2.352, 10.526, -13.301], [1.784, 3.365, -13.302], [-0.396, 4.538, -12.498], [-2.423, 8.053, -12.496], [-2.322, 12.872, -12.456], [-4.687, 11.508, -12.187], [1.727, 6.038, -12.062], [-0.061, 9.139, -12.061], [-0.01, 7.101, -10.474], [-0.015, 1.746, -10.456], [-4.65, 9.774, -10.457], [-1.583, 9.769, -10.379], [1.514, 4.404, -10.379], [-1.496, 4.454, -10.382], [-3.045, 7.137, -10.382], [3.045, 1.76, -10.355], [0.008, 8.878, -9.78], [1.538, 6.227, -9.781], [-1.53, 6.223, -9.764], [-1.55, 11.531, -9.75], [3.056, 3.552, -9.75], [-0.003, 3.513, -9.741], [-3.114, 8.901, -9.741], [1.513, 0.875, -9.709], [-1.528, 6.224, -7.877], [0.006, 8.889, -7.887], [1.546, 6.22, -7.888], [0.004, 3.538, -7.862], [3.073, 3.555, -7.864], [-3.088, 8.894, -7.862], [-1.54, 11.543, -7.864], [1.528, 0.883, -7.851], [-3.074, 5.332, -7.263], [0.009, 5.329, -7.258], [-1.534, 8.003, -7.258], [-1.542, 2.668, -7.241], [-0.0, 10.655, -7.241], [-1.547, 13.318, -7.234], [-3.079, 10.662, -7.231], [1.54, 2.662, -7.23], [-4.614, 7.991, -5.35], [-3.076, 10.66, -5.345], [-3.075, 5.331, -5.361], [-1.535, 7.996, -5.359], [-1.541, 2.667, -5.35], [0.003, 5.332, -5.359], [-0.002, -0.0, -5.347], [1.54, 2.665, -5.345], [-1.536, 11.546, -4.714], [1.538, 0.888, -4.714], [0.002, 8.88, -4.721], [-3.074, 8.881, -4.72], [1.537, 6.221, -4.721], [-1.536, 6.219, -4.726], [3.077, 3.556, -4.714], [-0.0, 3.556, -4.72], [-1.538, 11.546, -2.831], [1.538, 0.888, -2.831], [0.0, 8.882, -2.831], [-3.077, 8.882, -2.831], [1.538, 6.217, -2.831], [-1.538, 6.217, -2.831], [3.077, 3.553, -2.831], [0.0, 3.553, -2.831], [-3.077, 12.434, -2.204], [0.0, 1.776, -2.204], [-1.538, 9.77, -2.204], [-4.615, 9.77, -2.204], [0.0, 7.105, -2.204], [-3.077, 7.105, -2.204], [1.538, 4.441, -2.204], [-1.538, 4.441, -2.204], [-3.077, 12.434, -0.317], [0.0, 1.776, -0.317], [-1.538, 9.77, -0.317], [-4.615, 9.77, -0.317], [0.0, 7.105, -0.317], [-3.077, 7.105, -0.317], [1.538, 4.441, -0.317], [-1.538, 4.441, -0.317], [-4.615, 7.993, 0.307], [-3.077, 10.658, 0.307], [-3.077, 5.329, 0.307], [-1.538, 7.993, 0.307], [-1.538, 2.664, 0.307], [0.0, 5.329, 0.307], [0.0, 0.0, 0.307], [1.538, 2.664, 0.307], [-4.615, 7.993, 2.2], [-3.077, 10.658, 2.2], [-3.077, 5.329, 2.2], [-1.538, 7.993, 2.2], [-1.538, 2.664, 2.2], [0.0, 5.329, 2.2], [0.0, 0.0, 2.2], [1.538, 2.664, 2.2], [-3.077, 12.434, 2.831], [0.0, 1.776, 2.831], [-1.538, 9.77, 2.831], [-4.615, 9.77, 2.831], [0.0, 7.105, 2.831], [-3.077, 7.105, 2.831], [1.538, 4.441, 2.831], [-1.538, 4.441, 2.831], [-3.076, 12.437, 4.719], [0.002, 1.778, 4.72], [-1.536, 9.769, 4.72], [-4.611, 9.769, 4.718], [0.004, 7.105, 4.722], [-3.073, 7.103, 4.722], [1.539, 4.442, 4.722], [-1.536, 4.438, 4.725], [-1.534, 11.55, 5.332], [1.538, 0.888, 5.342], [0.002, 8.882, 5.348], [-3.073, 8.876, 5.344], [1.538, 6.215, 5.354], [-1.53, 6.214, 5.343], [3.079, 3.557, 5.341], [0.004, 3.554, 5.351], [-1.535, 11.553, 7.213], [-1.518, 6.212, 7.233], [3.08, 3.557, 7.229], [-3.07, 8.868, 7.236], [1.537, 0.888, 7.233], [0.002, 8.885, 7.242], [0.009, 3.558, 7.245], [1.543, 6.217, 7.252], [-3.061, 10.656, 7.806], [-3.056, 5.343, 7.841], [1.552, 2.668, 7.85], [-1.527, 2.67, 7.861], [-0.013, 10.667, 7.862], [-1.525, 7.974, 7.867], [4.602, 2.661, 7.86], [0.003, 5.323, 7.905], [-3.062, 10.646, 9.673], [-3.046, 5.355, 9.72], [-1.516, 2.679, 9.756], [1.564, 2.657, 9.745], [-0.02, 10.677, 9.77], [-1.522, 7.966, 9.776], [4.591, 2.667, 9.769], [0.015, 5.308, 9.839], [-4.609, 11.514, 10.264], [-3.059, 8.879, 10.292], [0.024, 8.889, 10.32], [1.557, 6.257, 10.333], [3.068, 3.601, 10.418], [0.053, 3.495, 10.424], [-1.577, 11.552, 10.45], [-1.525, 6.209, 10.513], [-4.411, 11.16, 12.069], [0.199, 8.692, 12.158], [-3.173, 9.184, 12.127], [1.382, 6.572, 12.16], [3.045, 3.929, 12.321], [0.25, 3.117, 12.311], [-1.919, 11.487, 12.401], [-1.73, 6.107, 12.531], [2.268, 2.13, 13.541], [1.068, 4.874, 13.614], [-1.402, 9.338, 13.61], [-1.466, 3.96, 13.69], [-3.409, 7.51, 13.659], [0.224, 0.234, 13.772], [0.841, 7.686, 14.746], [-1.15, 11.362, 14.984], [-1.262, 6.462, 15.025], [2.914, 4.258, 15.131], [-3.482, 10.043, 15.233], [0.566, 2.843, 15.398], [3.166, 2.006, 16.424], [-3.127, 7.77, 16.264], [-0.877, 9.07, 16.316], [-1.209, 4.285, 16.363], [0.873, 0.646, 16.456], [1.097, 5.579, 16.406], [-1.04, 1.973, 17.575], [-3.076, 5.518, 17.412], [-5.073, 8.993, 17.474], [1.386, 3.352, 17.898], [-0.636, 6.921, 17.86], [-2.666, 10.417, 17.834], [-0.702, 4.532, 18.798], [-2.74, 8.028, 18.768], [1.407, 0.944, 18.813], [1.618, 5.85, 19.158], [-0.437, 9.374, 19.11], [3.711, 2.29, 19.164], [-0.891, 2.02, 20.136], [-2.959, 5.57, 20.08], [-4.986, 9.097, 20.096], [1.286, 3.28, 20.478], [-0.762, 6.835, 20.452], [-2.8, 10.362, 20.451], [-1.2, 4.222, 21.576], [-3.236, 7.757, 21.571], [0.857, 0.642, 21.601], [1.104, 5.541, 21.604], [-0.939, 9.09, 21.594], [3.161, 1.974, 21.586], [2.986, 4.254, 22.713], [0.936, 7.81, 22.7], [-1.111, 11.35, 22.705], [0.541, 2.856, 23.102], [-1.49, 6.409, 23.096], [-3.541, 9.933, 23.099], [0.622, 5.254, 24.067], [-1.424, 8.813, 24.065], [2.606, 1.662, 23.98], [-1.691, 3.933, 24.336], [-3.727, 7.471, 24.33], [0.314, 0.336, 24.426], [2.852, 4.211, 25.336], [0.825, 7.743, 25.329], [-1.216, 11.257, 25.336], [0.679, 2.898, 25.705], [-1.361, 6.481, 25.667], [-3.439, 10.033, 25.703]]}}], "notes_on_the_results": {"notes": ["the search could add or remove atoms at the chemical potentials given, as if from a reservoir, and the interface energy includes what that gained; had the two crystals been their only source, with pure elements left over, the same cells would give 2.46 J/m², or less if those elements reacted in turn"]}, "run_times": ["structure search with the learned potential PET-MAD (230 atoms): 1,043 s on 16 vCPUs (AMD EPYC).", "r²SCAN relaxation in our DFT code (230 atoms): 476 s on 16 vCPUs (AMD EPYC).", "r²SCAN single point in our DFT code (230 atoms): 1,075 s on 16 vCPUs (AMD EPYC)."]}